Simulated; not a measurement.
{"formula": "Ra2CuBr6", "space_group": "P2_1/c", "property": "orbital make-up of the electronic states", "method": {"name": "r²SCAN+U+rVV10 (U = 3 eV on Cu), with Löwdin's projections of the states", "program": "our DFT code", "known_error": "In our tests on eleven compounds of Cr to Ni, VASP's U, which acts on other orbitals than our DFT code's, gave the d states 1 to 9 points more of the valence edge, in one made the lowest empty state another band's, and moved the d states' centre up by up to 0.4 eV and the anion's p down by up to 0.6 in the five where those were compared, while another choice of orbitals often changes a share by 10 to 60% of itself."}, "notes": ["Our DFT code projects the states on free atoms' orbitals, made orthogonal by Löwdin's method, and our own script averages over energy, so counts and shares are approximate.", "A shell's centre is the mean energy of the middle 80% of its filled states, over all its element's atoms, and its marks are the means around their 10% and 90% points. Its count includes its share of the bonds, so a formally empty shell has one too.", "Energies are from the valence-band top, and states are counted down to −12 eV, or −17 for Br 4p. A shell may have gaps between its marks, so its centre is a mean and needn't be a level. Weight in a distant band can pull a mark far out, and the centre too.", "The U lowers the filled states of the shell that it acts on and raises the empty ones, so these figures depend on its size.", "The shares of the highest filled and the lowest empty state are means over any states that are degenerate with them. Those within 0.3 eV can differ, since a flatter band nearby can outweigh that state.", "The rest of the states lies in shells that aren't named, such as most elements' outer s, or in no orbital, as between the atoms. Most metals' empty p shells aren't projected on, so their neighbours' counts and shares take in part of that weight.", "The empty d shell of Ra is projected on for the shares, and not for the counts.", "The d shell of Ra is wide enough to take in part of the neighbours' states, so its weight in the filled states can be too high.", "These states are calculated without spin–orbit coupling, which would split Br 4p.", "The remaining notes are on the crystal's structure and ground state.", "Nearly all the compounds of Ra from which the hull is built are copies of like elements' compounds, so a missing competing phase is likelier than usual.", "In our tests on five chlorides and bromides, the gap in r²SCAN with a U was up to 1.5 eV too narrow.", "r²SCAN+U+rVV10 can choose the wrong magnetic order, or give one to a crystal that really has none."], "caution": "The crystal's structure or ground state is in some doubt; see the notes after the results.", "values": {"filled_shells": {"Cu 3d": {"electrons_per_atom": 9.5, "centre_eV": -3.31, "lower_mark_eV": -4.4, "upper_mark_eV": -1.7}, "Br 4p": {"electrons_per_atom": 5.7, "centre_eV": -1.57, "lower_mark_eV": -3.2, "upper_mark_eV": -0.5}}, "shares_within_0.3_eV_of_the_valence_band_top_percent": {"Br 4p": 88, "Cu 3d": 9, "Ra 6d": 1, "the rest": 1}, "shares_within_0.3_eV_of_the_conduction_band_bottom_percent": {"Br 4p": 53, "Cu 3d": 44, "Ra 6d": 1, "the rest": 2}, "shares_of_the_highest_filled_state_percent": {"Br 4p": 91, "Cu 3d": 8, "the rest": 1}, "shares_of_the_lowest_empty_state_percent": {"Br 4p": 55, "Cu 3d": 43, "Ra 6d": 1, "the rest": 2}, "other_spins_edge_below_the_valence_band_top_eV": 0.13, "other_spins_edge_above_the_conduction_band_bottom_eV": 3.45, "top_and_bottom_have_opposite_spins": true}, "structure": {"cell": {"a": 6.852, "b": 8.542, "c": 12.182, "beta": 123.34}, "sites": [["Ra", "4e", 0.2898, 0.1072, 0.7383], ["Cu", "2a", 0, 0, 0], ["Br", "4e", 0.1658, 0.0052, 0.2361], ["Br", "4e", 0.2294, 0.6864, 0.0411], ["Br", "4e", 0.3399, 0.1544, 0.0344]], "relaxed_in": "r²SCAN+U+rVV10 (U = 3 eV on Cu)", "starting_structure": "a guess, made by putting other elements into another crystal's structure, with its cell estimated from like compounds, by learned potentials and a fit to DFT's volumes"}, "ground_state": {"method": "r²SCAN+U+rVV10", "program": "our DFT code", "energy_above_hull_meV_per_atom": 19, "magnetic_order": "ferromagnetic", "kind_of_order_is_decided_in_this_method": false}, "notes_on_the_results": {"notes": ["The remaining notes are on the crystal's structure and ground state.", "The magnetic order is undecided, since the lowest states are too close to rank with confidence.", "The electrons with a U may settle in several states, and this is the lowest that a search found in this cell."]}, "run_times": {"this_property": ["Our DFT code, r²SCAN+U+rVV10 single point with density of states, 2 runs (18 atoms, 36 k-points, 336-point k-mesh for the density of states, spin-polarised): 2.1 to 2.8 min each on 16 vCPUs (Intel Xeon).", "Of these, the runs added for the analysis of the shells (methods run: r²SCAN+U+rVV10) used 45 vCPU-minutes.", "Of these, the runs added for the analysis of the band edges (methods run: r²SCAN+U+rVV10) used 34 vCPU-minutes.", "A calculation may also rest on runs that weren't added for it."]}}